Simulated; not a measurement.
{"formula": "ScIn3F6", "space_group": "Fmmm", "property": "effective masses", "method": {"name": "r²SCAN without spin–orbit coupling or phonons, as the bare bands' conductivity masses, averaged over each edge's carriers at 300 K", "program": "The DFT code and BoltzTraP2 26.3.1", "known_error": "In our tests against HSE06 with spin–orbit coupling, r²SCAN's mean masses were 8% off for the electrons of 12 semiconductors and 13% off for the holes of nine, which were mostly too light."}, "notes": ["A carrier's mass is the harmonic mean over directions.", "The distance to the next band is the least at one k-point, among the states within 0.1 eV of the edge.", "Spin–orbit coupling on its heavy atoms can change the masses markedly.", "Coordinates of k are in the reciprocal axes of the conventional cell.", "The remaining notes are on the crystal's structure and ground state.", "The gap of a halide in r²SCAN is typically 25 to 35% too narrow, by our tests."], "caution": "Some of these results are doubtful; see the notes after them.", "structure": {"cell": {"a": 7.647, "b": 9.018, "c": 11.025}, "sites": [["Sc", "4a", 0, 0, 0], ["In", "4b", 0, 0, 0.5], ["In", "8f", 0.25, 0.25, 0.25], ["F", "8h", 0, 0.2222, 0], ["F", "16n", 0.1889, 0, 0.1289]], "relaxed_in": "r²SCAN", "starting_structure": "a calculated one from the Alexandria database"}, "values": {"electron_mass_mₑ": 0.43, "electron_masses_by_direction_mₑ": {"along a": 0.18, "along c": 1.1, "along b": 2.5}, "electron_density_of_states_mass_mₑ": 1.1, "effective_density_of_conduction_states_at_300_K_per_cm3": 3.1e+19, "conduction_bottom_at": "near k = (0, 0.33, 1)", "distance_to_the_next_conduction_band_eV": 1.84, "hole_mass_mₑ": 2.0, "hole_masses_by_direction_mₑ": {"along a": 1.8, "along b": 1.8, "along c": 2.7}, "hole_density_of_states_mass_mₑ": 6.3, "effective_density_of_valence_states_at_300_K_per_cm3": 4e+20, "valence_top_at": "near k = (0.39, 0.3, 0)", "distance_to_the_next_valence_band_eV": 0.0}, "ground_state": {"method": "r²SCAN", "program": "dft", "energy_above_hull_meV_per_atom": 133, "magnetic_order": "none"}, "notes_on_the_results": {"notes": ["HSE06 puts the valence top at Γ, so the holes' masses may differ from these."]}, "run_times": {"this_property": ["r²SCAN single point with band energies, 2 runs (10 atoms, 4×4×4 k-mesh): 7 s (bands at 2 k-points) and 10 s (bands at 58 k-points) on 4 vCPUs (AMD EPYC).", "r²SCAN single point with band energies, 5 runs (10 atoms, 4×4×4 k-mesh): from 6 s (bands at 251 k-points) to 14 s (bands at 320 k-points) on 16 vCPUs (AMD EPYC), summing to 42 s.", "BoltzTraP2, band interpolation and Boltzmann transport (10 atoms, 3 bands, 789 irreducible k-points): 32 s on 4 vCPUs (Intel Xeon).", "Together these used 14 vCPU-minutes."]}}